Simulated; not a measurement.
{"formula": "KFeAlF6", "space_group": "C2/c", "property": "orbital make-up of the electronic states", "method": {"name": "r²SCAN+U (U = 2.5 eV on Fe), with Löwdin's projections of the states", "program": "our DFT code", "known_error": "In our tests on eleven compounds of Cr to Ni, VASP's U, which acts on other orbitals than our DFT code's, gave the d states 1 to 9 points more of the valence edge, in one made the lowest empty state another band's, and moved the d states' centre up by up to 0.4 eV and the anion's p down by up to 0.6 in the five where those were compared, while another choice of orbitals often changes a share by 10 to 60% of itself."}, "notes": ["Our DFT code projects the states on free atoms' orbitals, made orthogonal by Löwdin's method, and our own script averages over energy, so counts and shares are approximate.", "A shell's centre is the mean energy of the middle 80% of its filled states, over all its element's atoms, and its marks are the means around their 10% and 90% points. Its count includes its share of the bonds, so a formally empty shell has one too.", "What a shell has below the lowest energy that is counted, as in the 2s bands of N, O and F, is left out, so its count can be short.", "Energies are from the valence-band top, and states are counted down to −12 eV, or −17 for K 3p. A shell may have gaps between its marks, so its centre is a mean and needn't be a level. Weight in a distant band can pull a mark far out, and the centre too.", "The U lowers the filled states of the shell that it acts on and raises the empty ones, so these figures depend on its size.", "The shares of the highest filled and the lowest empty state are means over any states that are degenerate with them. Those within 0.3 eV can differ, since a flatter band nearby can outweigh that state.", "The rest of the states lies in shells that aren't named, such as most elements' outer s, or in no orbital, as between the atoms. Most metals' empty p shells aren't projected on, so their neighbours' counts and shares take in part of that weight.", "The remaining notes are on the crystal's structure and ground state.", "The crystal's structure is within 0.1 Å of space group P-31c.", "In our tests on five chlorides and bromides, the gap in r²SCAN with a U was up to 1.5 eV too narrow. We have tested no fluoride, whose gap may be several eV too narrow.", "r²SCAN+U can choose the wrong magnetic order, or give one to a crystal that really has none.", "With a U, an order of the d orbitals can distort a crystal far more than it really does."], "caution": "The crystal's structure or ground state is in some doubt; see the notes after the results.", "structure": {"cell": {"a": 5.246, "b": 9.124, "c": 11.172, "beta": 90.02}, "sites": [["K", "4a", 0, 0, 0], ["Fe", "4e", 0, 0.3337, 0.25], ["Al", "4e", 0, 0.6668, 0.25], ["F", "8f", 0.1223, 0.4821, 0.6583], ["F", "8f", 0.1563, 0.1989, 0.6568], ["F", "8f", 0.212, 0.1774, 0.1598]], "relaxed_in": "r²SCAN+U (U = 2.5 eV on Fe)", "starting_structure": "a calculated one from the Alexandria database"}, "values": {"filled_shells": {"K 3p": {"electrons_per_atom": 6.0, "centre_eV": -12.38, "lower_mark_eV": -12.4, "upper_mark_eV": -12.3}, "Fe 3d": {"electrons_per_atom": 6.1, "centre_eV": -3.29, "lower_mark_eV": -6.6, "upper_mark_eV": -0.3}, "Al 3p": {"electrons_per_atom": 0.5, "centre_eV": -6.45, "lower_mark_eV": -7.0, "upper_mark_eV": -5.0}, "F 2p": {"electrons_per_atom": 5.7, "centre_eV": -5.19, "lower_mark_eV": -6.9, "upper_mark_eV": -3.9}}, "shares_within_0.3_eV_of_the_valence_band_top_percent": {"Fe 3d": 94, "F 2p": 5, "the rest": 1}, "shares_within_0.3_eV_of_the_conduction_band_bottom_percent": {"Fe 3d": 95, "F 2p": 4, "the rest": 2}, "shares_of_the_highest_filled_state_percent": {"Fe 3d": 93, "F 2p": 6, "the rest": 1}, "shares_of_the_lowest_empty_state_percent": {"Fe 3d": 85, "F 2p": 4, "the rest": 11}, "other_spins_edge_below_the_valence_band_top_eV": 1.9, "other_spins_edge_above_the_conduction_band_bottom_eV": 0.26, "top_and_bottom_have_opposite_spins": false}, "ground_state": {"method": "r²SCAN+U", "program": "our DFT code", "energy_above_hull_meV_per_atom": 16, "magnetic_order": "ferromagnetic", "kind_of_order_is_decided_in_this_method": false}, "notes_on_the_results": {"notes": ["The highest energy at which K 3p holds most of the states is −12.33 eV, and the next band begins 4.45 eV above that.", "The remaining notes are on the crystal's structure and ground state.", "The crystal's relaxation began in space group P-31c with 18 atoms in the primitive cell, and didn't keep that symmetry.", "The magnetic order is undecided, since the lowest states are too close to rank with confidence.", "The electrons with a U may settle in several states, and this is the lowest that a search found in this cell."]}, "run_times": {"this_property": ["Our DFT code, r²SCAN+U single point with density of states (18 atoms, 108 k-points, 720-point k-mesh for the density of states, spin-polarised): 37 s on 16 vCPUs (AMD EPYC)."]}}